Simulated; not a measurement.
{"formula": "Zr3MnRu4", "space_group": "P4/mmm", "property": "magnetic moments under pressure", "method": {"name": "r²SCAN, from cells of slightly less and more volume with the shape and atoms relaxed, at 0 K", "program": "dft", "known_error": "In our tests of r²SCAN on three strongly magnetic metals, the net moment's fall with pressure was within 12% of the measured one in two of them, but three times too small in YFe₂, and in 29 crystals whose d ln m/d ln V was 1 or more, another meta-GGA found no magnetic order in half, and typically differed by a factor of two in the rest."}, "notes": ["The remaining notes are on the crystal's structure and ground state.", "A non-collinear magnetic order, of which none was calculated, may be lower.", "r²SCAN can give a metal moments that are too large, or that the real one lacks, and can choose the wrong order."], "values": {"log_moment_slope_with_log_volume": 0.61, "hydrostatic_bulk_modulus_GPa": 187}, "structure": {"cell": {"a": 3.234, "c": 12.61}, "sites": [["Zr", "1a", 0, 0, 0], ["Zr", "2g", 0, 0, 0.2624], ["Mn", "1b", 0, 0, 0.5], ["Ru", "2h", 0.5, 0.5, 0.1281], ["Ru", "2h", 0.5, 0.5, 0.3844]], "relaxed_in": "r²SCAN", "starting_structure": "a calculated one from the Alexandria database"}, "ground_state": {"method": "r²SCAN", "program": "dft", "energy_above_hull_meV_per_atom": 27, "magnetic_order": "antiferromagnetic"}, "notes_on_the_results": {"notes": ["With 2% less and more volume (steps of 0.02 in ln V), and the shape and atoms relaxed, in the same magnetic order, the pressure changes by +3.91 and −3.58 GPa, which is a bulk modulus of 187 GPa. Each 1% of volume changes a by 0.33% and c by 0.35%.", "The integral of the spin density's size, which is 0.59 μB per atom, changes by −1.21% when squeezed and by +1.25% when stretched, so d ln m/d ln V is 0.61."]}, "run_times": {"this_property": ["r²SCAN relaxation in a fixed cell, 6 runs (32 atoms, 168 k-points, spin-polarised): from 2.8 min (3 steps) to 4.0 min (4 steps) on 16 vCPUs (Intel Xeon), summing to 19 min."]}}